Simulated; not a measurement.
{"property": "migration barrier of a dopant or an impurity", "host": "SnO", "host_structure": "tetragonal", "guest": "Sb", "defect": "interstitial Sb", "charge": 1, "unpaired_electrons": 0, "choice_of_charge": "A rough first look in r²SCAN tried the charges +5, +3, +1 and −1, and set aside +5, for which it had no lowest form that held its carriers. This one was taken as the lowest of the rest over part of the gap. It needn't be the stable one at a given Fermi level.", "definition": "The highest point of the lowest path that was found on which the guest can travel without end in at least one direction, counted from the defect's lowest form (a form is a relaxed local minimum), at a fixed charge and spin. As for diffusion in equilibrium, the path needn't pass through that form, though a guest that starts there has to get out of it first. The guest may take a host atom's site while that atom stays beside it (within 3.3 Å for the lowest form, unless the path has a lower one, and about 4.7 Å on the way, or 0.3 Å more in the larger cell). It leaves out the energy to form the defect, and any trapping at others.", "method": "Plane-wave PAW DFT in our DFT code, on the host's r²SCAN lattice, with the supercell fixed and all atoms free. Forms were relaxed from many starts and joined by climbing-image elastic bands, in r²SCAN at 420 eV, in 64 sites with one mean-value k-point. The search then went on from its low forms and hops in 216 sites with one mean-value k-point. In all it took 152 relaxations and 126 bands in r²SCAN. r²SCAN's barrier is from single points on the deciding structures, at 520 eV with 2×2×2 k-points. HSE06's adds to each of those the change from r²SCAN to HSE06 in the 64-site cell, where both relaxed the forms and the bands. HSE06 had no search of its own. The barrier has no spin polarisation. Single points at 420 eV, with the searches' k-points, then tested the lowest form and the highest saddle against r²SCAN's triplet and, if that lay under 2.5 eV above, against a start with opposite spins. Warnings about magnetism can come from those. A charged cell has a uniform background, and no correction, which would nearly cancel in a barrier. There is no zero-point, thermal, spin–orbit or added dispersion term.", "known_errors": "Against measured barriers of interstitials, r²SCAN missed 13 in covalent semiconductors, mostly silicon, by 0.11 eV on average (at worst 0.75 too low); 5 of H, Li and He in TiO₂, SnO₂ and In₂O₃ by 0.42 eV on average (at worst 1.15 too low); and 10 loosely measured ones, most in nitrides, by 0.43 eV on average (at worst 1.15 too low). HSE06 did about as well. None was of a halogen or in HfO₂, ZrO₂ or Al₂O₃, and a measured barrier can include trapping or be along a harder direction. The search can miss a lower form or path. A second one, with other random starts and twice the effort, moved 3 of 97 barriers by over 0.1 eV. VASP, on the same structures, came within 0.02 eV of 18 r²SCAN barriers of closed-shell defects in hosts with a gap, on average, and 0.11 at worst.", "migration_barrier_eV": {"r2SCAN": 0.54, "HSE06": 0.53}, "r2SCAN_barrier_is_for_travel": "within the (0 0 1) plane", "directions": {"about": "These are r²SCAN's as relaxed, and those by extent count from form A. Directions and planes are in the conventional cell, and stand for their equivalents, which together may span more dimensions than one path does. All but the lowest had a lighter search, and so are upper bounds.", "r2SCAN_barriers_by_extent_of_travel_eV": {"within the (0 0 1) plane": 0.54, "in all three dimensions": 1.48}}, "path": {"about": "Structures and energies here are r²SCAN's as relaxed, before the final single points, and energies count from form A. A letter stands for all of a form's copies by symmetry, and a hop may be taken either way. Up to five of the lowest forms are listed, with those on the path. Other atoms than those named may lie well off their sites.", "forms": {"A": {"r2SCAN_energy_eV": 0.0, "is": "Sb between the sites. Nearest to the guest are 1 Sn at 2.61 Å, 4 Sn at 2.90 to 3.08 Å and 4 O at 3.11 to 3.13 Å."}, "B": {"r2SCAN_energy_eV": 0.02, "is": "Sb between the sites. Nearest to the guest are 1 Sn at 2.67 Å, 3 Sn at 2.89 to 2.96 Å, 2 O at 2.98 Å, 2 O at 3.18 Å and 1 Sn at 3.29 Å."}, "C": {"r2SCAN_energy_eV": 0.49, "is": "Sb between the sites. Nearest to the guest are 1 O at 2.35 Å and 3 Sn at 2.82 Å."}, "D": {"r2SCAN_energy_eV": 0.61, "is": "Sb between the sites. Nearest to the guest are 2 O at 2.06 to 2.08 Å."}, "E": {"r2SCAN_energy_eV": 0.63, "is": "Sb 0.7 Å from a site of Sn, with a displaced Sn atom 2.9 Å from it. Nearest to the guest are 2 O at 2.04 Å."}}, "hops": [{"hop": 1, "between": ["A", "A"], "largest_moves": "Sb by 2.7 Å", "r2SCAN_energies_along_it_eV": [0.0, 0.1, 0.35, 0.54, 0.43, 0.18, 0.06, 0.0], "is_the_highest": true}], "a_sequence_of_hops_that_repeats": [1], "at_the_highest_saddle": "Nearest to the guest are 2 Sn at 2.67 Å, 2 Sn at 3.02 Å and 2 O at 3.18 Å."}, "r2SCAN_as_relaxed_by_sites_in_the_supercell_eV": {"64": 0.58, "216": 0.54, "64, for the larger cell's form and saddle": 0.41}, "structures": {"about": "The cells are the host's r²SCAN ones. The atoms are those within 4.5 Å of the guest, in Å from it, as r²SCAN relaxed them. The saddle needn't lie beside the lowest form.", "space_group": "P4/nmm (129)", "conventional_cell_ang": [[3.808, 0.0, 0.0], [0.0, 3.808, 0.0], [0.0, 0.0, 4.94]], "supercell_ang": [[-11.423, 11.423, 0.0], [-11.423, -11.423, 0.0], [11.423, 0.0, 14.819]], "lowest_form": ["Sb 0.00 0.00 0.00", "Sn 0.00 0.00 2.61", "Sn 1.83 1.83 -1.30", "Sn -1.89 -1.89 -1.27", "Sn 1.98 -2.01 -1.22", "Sn -2.02 1.98 -1.23", "O 1.92 -0.04 -2.44", "O -0.03 1.92 -2.45", "O -0.01 -1.97 -2.42", "O -1.97 -0.01 -2.43", "Sn -0.03 -0.03 -3.56", "O -0.01 -1.95 3.27", "O 1.94 -0.01 3.28", "O -1.95 -0.01 3.27", "O -0.01 1.94 3.29", "Sn -0.02 3.73 1.82", "Sn 3.74 -0.02 1.81", "Sn 0.00 -3.75 1.81", "Sn -3.75 0.00 1.81"], "highest_saddle": ["Sb 0.00 0.00 0.00", "Sn 1.66 0.20 -2.07", "Sn -0.21 -1.66 2.07", "Sn -2.67 0.30 -1.38", "Sn -0.30 2.67 1.38", "O -0.06 0.29 -3.17", "O -0.29 0.06 3.17", "O 1.72 -1.71 2.86", "O 1.71 -1.73 -2.86", "O -2.30 -1.45 -2.64", "O 1.45 2.30 2.64", "O 1.69 2.22 -2.63", "O -2.22 -1.69 2.64", "O -2.23 2.06 -2.58", "O -2.07 2.22 2.58", "Sn 3.43 -1.58 1.47", "Sn 1.58 -3.43 -1.47", "Sn -0.48 -1.65 -3.91", "Sn 1.65 0.48 3.91", "O 3.40 0.38 2.56", "O -0.39 -3.40 -2.56", "Sn 3.39 2.22 1.38", "Sn -2.22 -3.39 -1.38", "Sn -0.43 2.26 -3.84", "Sn -2.26 0.42 3.84"]}, "warnings_in_any_run_including_those_set_aside": {"cutoff_below_recommended": "The cutoff of 420 eV is below the recommended 500 eV.", "barrier_in_doubt": "The path is highest at an end point, so it has no barrier, to the accuracy of force_tolerance.", "neb_end_point": "The last end point is at least 0.005 eV higher than another geometry on the same side of the energy maximum, so the barrier from this end point is underestimated.", "gap_may_close": "The band gap may be spurious or overestimated because this calculation uses exact exchange with too few k-points.", "lost_moment": "An atom or the cell lost its initial magnetic moment."}, "run_times": ["a first look at one charge, with several r²SCAN relaxations side by side, in our DFT code (65 atoms): 234 s on 16 vCPUs (AMD EPYC).", "a stretch of the search, which is many r²SCAN relaxations and elastic bands, in our DFT code, 5 runs (65 to 217 atoms): 1,545 to 7,039 s each on 16 vCPUs (AMD EPYC).", "r²SCAN single point, in our DFT code, 2 runs (65 atoms): 18 to 20 s each on 16 vCPUs (AMD EPYC).", "r²SCAN single point, at the higher cutoff and on the finer mesh, in our DFT code, 3 runs (217 atoms): 293 to 343 s each on 16 vCPUs (AMD EPYC).", "relaxations in r²SCAN and then in HSE06, in our DFT code, 2 runs (65 atoms): 113 to 139 s each on 16 vCPUs (AMD EPYC).", "elastic bands in r²SCAN and then in HSE06, with their ends' relaxations, in our DFT code (65 atoms): 619 s on 16 vCPUs (AMD EPYC).", "HSE06 single point, in our DFT code (65 atoms): 53 s on 16 vCPUs (AMD EPYC).", "r²SCAN single points that test a closed shell against spin-polarised states, in our DFT code (217 atoms): 836 s on 16 vCPUs (AMD EPYC).", "r²SCAN and HSE06 single points that test a closed shell against spin-polarised states, in our DFT code, 2 runs (65 atoms): 310 to 323 s each on 16 vCPUs (AMD EPYC)."]}